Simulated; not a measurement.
{"formula": "ScHfNb", "space_group": "P4/nmm", "property": "magnetic moments under pressure", "method": {"name": "r²SCAN, from cells of slightly less and more volume with the shape and atoms relaxed, at 0 K", "program": "dft", "known_error": "In our tests of r²SCAN on three strongly magnetic metals, the net moment's fall with pressure was within 12% of the measured one in two of them, but three times too small in YFe₂, and in 29 crystals whose d ln m/d ln V was 1 or more, another meta-GGA found no magnetic order in half, and typically differed by a factor of two in the rest."}, "notes": ["The values leave out spin–orbit coupling.", "The remaining notes are on the crystal's structure and ground state.", "r²SCAN can give a metal moments that are too large, or that the real one lacks, and can choose the wrong order."], "caution": "The crystal's structure or ground state is in some doubt; see the notes after the results.", "values": {"log_moment_slope_with_log_volume": 0.38, "hydrostatic_bulk_modulus_GPa": 90.2}, "structure": {"origin_choice": 2, "cell": {"a": 3.376, "c": 11.418}, "sites": [["Sc", "2c", 0.25, 0.25, 0.0951], ["Hf", "2c", 0.25, 0.25, 0.7181], ["Nb", "2c", 0.25, 0.25, 0.4355]], "relaxed_in": "r²SCAN", "starting_structure": "a calculated one from the Alexandria database"}, "ground_state": {"method": "r²SCAN", "program": "dft", "energy_above_hull_meV_per_atom": 75, "magnetic_order": "ferromagnetic", "kind_of_order_is_decided_in_this_method": false}, "notes_on_the_results": {"notes": ["With 2% less and more volume (steps of 0.02 in ln V), and the shape and atoms relaxed, in the same magnetic order, the pressure changes by +1.86 and −1.74 GPa, which is a bulk modulus of 90.2 GPa. Each 1% of volume changes a by 0.27% and c by 0.47%.", "The integral of the spin density's size, which is 0.34 μB per atom, changes by −0.98% when squeezed and by +0.54% when stretched, so d ln m/d ln V is 0.38. The net moment changes by +0.006 and −0.004 μB per formula unit.", "The remaining notes are on the crystal's structure and ground state.", "The magnetic order is undecided, since the lowest states are too close to rank with confidence."]}, "run_times": {"this_property": ["r²SCAN relaxation in a fixed cell, 5 runs (6 atoms, 726 k-points, spin-polarised): from 16 s (1 step) to 23 s (3 steps) on 16 vCPUs (AMD EPYC), summing to 1.8 min."]}}